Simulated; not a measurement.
{"formula": "Ba2LaAg5Se6", "space_group": "C2/m", "property": "Seebeck coefficient against doping and temperature", "of": {"carriers": "holes"}, "method": {"name": "Boltzmann equation at a constant relaxation time, on r²SCAN's bands with spin–orbit coupling and without rVV10", "program": "The DFT code and BoltzTraP2 26.3.1", "known_error": "In our only tests with gaps over 1 eV in r²SCAN, on three oxides and TiCoSb, whose gaps reach 2.2 eV, it fell short of all 14 measured coefficients, typically by a third. Our checks add no k-points between the lines that a note describes, so a value can occasionally be off by several times what they show, above all where many bands cross near an edge, as in a supercell."}, "notes": ["Each mass is that of one parabolic band with as many holes and the same conductivity or Seebeck coefficient.", "The values without an axis are for grains of all orientations side by side. In so low a symmetry the axes are the conductivity's principal ones, which are found anew at each doping and temperature.", "While one sign of carrier conducts, the coefficient depends on how the relaxation time changes with energy, and not on its length. The second set of values has scattering in proportion to the density of states, which in doped crystals missed measurements by more, nearly always falling short, and sometimes had the wrong sign.", "Doping only moves the Fermi level in the static crystal's bands, which is crude at 10²¹ per cm³. Phonon drag and polarons are left out, and whether the crystal can be so doped or so heated isn't calculated.", "The remaining notes are on the crystal's structure and ground state.", "r²SCAN+rVV10 puts Cu's and Ag's filled d levels too high, so such a compound's gap is typically 0.6 to 1.1 eV too narrow, and can close."], "caution": "Some of these results are doubtful; see the notes after them.", "structure": {"cell": {"a": 14.328, "b": 4.417, "c": 11.49, "beta": 92.95}, "sites": [["Ag", "2a", 0, 0, 0], ["Ag", "4i", 0.0253, 0, 0.2529], ["Ag", "4i", 0.3668, 0, 0.0318], ["Ba", "4i", 0.2484, 0, 0.7136], ["La", "2d", 0, 0.5, 0.5], ["Se", "4i", 0.1366, 0, 0.449], ["Se", "4i", 0.1627, 0, 0.096], ["Se", "4i", 0.4189, 0, 0.2546]], "relaxed_in": "r²SCAN+rVV10", "starting_structure": "a calculated one, made by putting other elements into a structure from the Materials Project or the Crystallography Open Database and relaxing it with the learned potential PET-OMat"}, "values": {"net_doping_per_cm3": [1e+18, 1e+19, 1e+20, 1e+21], "seebeck_coefficient_microvolt_per_K": {"300 K": [475, 281, 117, 40], "600 K": [585, 388, 204, 87], "900 K": [661, 464, 273, 129]}, "seebeck_coefficient_with_scattering_by_density_of_states_microvolt_per_K": {"300 K": [408, 214, 52, -13], "600 K": [506, 309, 124, 6], "900 K": [571, 374, 182, 34]}, "seebeck_coefficient_by_axis_microvolt_per_K": {"best conducting": {"300 K": [474, 281, 118, 35], "600 K": [585, 388, 204, 78], "900 K": [657, 460, 268, 118]}, "second": {"300 K": [470, 276, 114, 16], "600 K": [586, 390, 207, 67], "900 K": [659, 462, 270, 119]}, "third": {"300 K": [484, 290, 113, 123], "600 K": [582, 385, 199, 156], "900 K": [684, 487, 302, 181]}}, "conductivity_over_relaxation_time_1e18_per_ohm_m_s": {"300 K": [0.033, 0.32, 2.6, 11], "600 K": [0.022, 0.22, 1.9, 11], "900 K": [0.016, 0.16, 1.5, 10]}, "conductivity_over_relaxation_time_by_axis_1e18_per_ohm_m_s": {"best conducting": {"300 K": [0.067, 0.65, 5.2, 24], "600 K": [0.044, 0.44, 3.9, 22], "900 K": [0.032, 0.31, 2.9, 20]}, "second": {"300 K": [0.02, 0.19, 1.5, 7.3], "600 K": [0.013, 0.12, 1.1, 6.4], "900 K": [0.0091, 0.091, 0.85, 5.7]}, "third": {"300 K": [0.013, 0.13, 1.0, 3.3], "600 K": [0.0087, 0.085, 0.73, 4.5], "900 K": [0.0065, 0.064, 0.6, 4.9]}}, "undoped_seebeck_coefficient_microvolt_per_K": {"900 K": -340}, "undoped_seebeck_coefficient_with_scattering_by_density_of_states_microvolt_per_K": {"900 K": -486}, "undoped_seebeck_coefficient_by_axis_microvolt_per_K": {"best conducting": {"900 K": -304}, "second": {"900 K": -567}, "third": {"900 K": 232}}, "undoped_conductivity_over_relaxation_time_1e18_per_ohm_m_s": {"900 K": 0.00049}, "undoped_conductivity_over_relaxation_time_by_axis_1e18_per_ohm_m_s": {"best conducting": {"900 K": 0.00094}, "second": {"900 K": 0.00043}, "third": {"900 K": 0.00011}}, "undoped_carriers_of_each_sign_per_cm3": {"900 K": 1e+16}, "fermi_level_below_the_valence_band_top_eV": {"300 K": [-0.08, -0.02, 0.07, 0.24], "600 K": [-0.23, -0.11, 0.02, 0.22], "900 K": [-0.41, -0.23, -0.05, 0.19]}, "conductivity_mass_in_electron_masses": {"300 K": [0.85, 0.87, 1.1, 2.5], "600 K": [1.3, 1.3, 1.5, 2.6], "900 K": [1.8, 1.8, 1.9, 2.8]}, "seebeck_mass_in_electron_masses": {"300 K": [0.87, 0.87, 0.94, 1.3], "600 K": [1.0, 1.0, 1.1, 1.5], "900 K": [1.2, 1.2, 1.3, 1.6]}, "highest_power_factor_over_relaxation_time_1e10_W_per_m_K2_s": {"300 K": 3.7, "600 K": 8.5, "900 K": 17}, "doping_at_that_power_factor_per_cm3": {"300 K": 6e+19, "600 K": 2e+20, "900 K": 1e+21}, "seebeck_coefficient_at_that_power_factor_microvolt_per_K": {"300 K": 149, "600 K": 153, "900 K": 129}, "gap_of_these_bands_eV": 1.51}, "ground_state": {"method": "r²SCAN+rVV10", "program": "dft", "energy_above_hull_meV_per_atom": 0, "magnetic_order": "none"}, "notes_on_the_results": {"notes": ["The bands have a gap of 1.51 eV, against a gap of 1.53 eV without spin–orbit coupling. r²SCAN puts empty f bands too low and filled ones too high, so these results would be unreliable if the narrow f bands of La lay near a band edge, which this calculation doesn't tell.", "Within 0.3 eV of their top, the valence bands have maxima at Γ (one valley) and at Γ (one valley, 0.25 eV lower).", "The sums count the calculated bands' states within 1.2 eV of the band edges, with BoltzTraP2's limit on the Fermi function's argument (fd._FD_XMAX) set to 60. For the second set, our script finds the mean squared velocity at each energy in bins of 0.005 meV, on up to eight randomly shifted k-meshes.", "BoltzTraP2 interpolated the bands from 834 k-points that symmetry leaves distinct, and misses further points near the edges by about 1 meV. The crystal's lattice planes lie up to 11.5 Å apart, so each k-point near a band edge was put on a line of 16 across the zone, at right angles to those planes. As a check, the sums were repeated with lines of half as many, and with a Fourier series that is smoother from one line to the next, each time with other random shifts. That changes the given tables of Seebeck coefficients and conductivities by 2% or less, with a coefficient's size taken as at least 86 μV/K and at most 500.", "The undoped values hang on the gap, and the coefficient above all on the assumption that electrons and holes have the same relaxation time. At 900 K they hold only for a perfect crystal, since a real one's defects can outnumber so few carriers. At 300 and 600 K so few carriers cross the gap that they aren't given.", "The highest power factor is sought among the dopings of 10¹⁷ to 10²¹ per cm³ that give the coefficient the carriers' own sign, and leave the Fermi level within 0.5 eV of the gap. At 900 K it is still rising at one of those limits."]}, "run_times": {"this_property": ["r²SCAN single point, 2 runs (14 atoms): 13 s (24 k-points) and 24 s (108 k-points) on 4 vCPUs (AMD EPYC).", "r²SCAN single point with band energies (14 atoms, 24 k-points, bands at 63 k-points): 12 s on 16 vCPUs (AMD EPYC).", "r²SCAN single point with band energies (14 atoms, 24 k-points, bands at 10 k-points): 13 s on 4 vCPUs (AMD EPYC).", "r²SCAN+SOC single point with band energies, 3 runs (14 atoms, 24 k-points): from 40 s (bands at 35 k-points) to 1.8 min (bands at 101 k-points) on 16 vCPUs, summing to 3.5 min.", "r²SCAN+SOC single point with band energies, 4 runs (14 atoms, 24 k-points): from 3.9 min (bands at 159 k-points) to 5.9 min (bands at 160 k-points) on 16 vCPUs (Intel Xeon), summing to 19 min.", "BoltzTraP2, band interpolation and Boltzmann transport, 3 runs (14 atoms, 12 bands): from 19 s (422 irreducible k-points) to 31 s (834 irreducible k-points) on 4 vCPUs (Intel Xeon), summing to 78 s.", "BoltzTraP2, band interpolation and search for valleys (14 atoms, 12 bands, 203 irreducible k-points): 2 s on 4 vCPUs (AMD EPYC).", "Together these used 6.2 vCPU-hours."]}}